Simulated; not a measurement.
{"formula": "Cu2CdSiTe2Se2", "space_group": "Fmm2", "property": "point defect", "of": {"defect": "Cu vacancy"}, "method": {"name": "HSE06 supercell at one k-point, with the atoms held where r²SCAN+rVV10 left them after a search in PBEsol, and corrected for its size", "program": "VASP 6.6.1, with our DFT code for the band gap and the permittivities, and pydefect 0.10.1 for the correction"}, "notes": ["Charges from +1 to −1 were calculated, in a supercell of 48 atoms whose images lie 11.0 Å apart. There, at one mean-value k-point, away from Γ, VASP relaxed six defect structures with PBEsol, and then, with r²SCAN+rVV10, the best at each charge that the defect held. A relaxation stops, often at its first step in the second functional, once it is predicted to gain under 4 meV more in the first or 8 meV in the second, and that gain is counted. One that runs out of steps may have up to 50 meV left. The size correction (after Kumagai and Oba) uses a static permittivity of 11.5 to 12.5 by axis.", "A shallow level's depth isn't the hybrid's own, since the model takes its mass and permittivity from the study in r²SCAN.", "The remaining notes are on the crystal's structure and ground state.", "r²SCAN+rVV10 puts Cu's and Ag's filled d levels too high, so such a compound's gap is typically 0.6 to 1.1 eV too narrow, and can close."], "caution": "Some of these results are doubtful; see the notes after them.", "values": {"host_band_gap_eV": 1.18, "stable_charges": [0, -1], "transition_levels": [{"charges": "0/-1", "above_valence_band_eV": 0.04, "below_conduction_band_eV": 1.14, "kind": "shallow acceptor"}]}, "structure": {"cell": {"a": 8.347, "b": 8.419, "c": 11.27}, "sites": [["Cu", "8b", 0.25, 0.25, 0], ["Cd", "4a", 0, 0, 0.2271], ["Si", "4a", 0, 0, 0.7296], ["Te", "8c", 0, 0.2308, 0.8715], ["Se", "8d", 0.2215, 0, 0.6047]], "relaxed_in": "r²SCAN+rVV10", "starting_structure": "a calculated one from the Open Quantum Materials Database"}, "ground_state": {"method": "r²SCAN+rVV10", "program": "our DFT code", "energy_above_hull_meV_per_atom": 32, "magnetic_order": "none"}, "notes_on_the_results": {"notes": ["VASP then ran HSE06 on two of the defect's structures and on the perfect cell, with the atoms held. Those are the states that were stable in r²SCAN or might become so, and the hybrid hasn't tested any other charge. The valence-band top is the perfect cell's highest level, moved by r²SCAN's step from its k-point to the true top, and the gap of 1.2 eV is HSE06's by our DFT code. These values leave out spin–orbit coupling, which narrows the ground state's gap by 0.09 eV.", "As the Fermi level rises through the gap, the defect's charge goes from 0 to −1. (0/−1) is shallow: no deeper state of its hole was found, and a hydrogen-like model with a calculated band mass of 0.48 free-electron masses binds it by roughly 0.044 eV. No positive state was found to be stable in the gap.", "Counting from the valence-band top, the study from r²SCAN+rVV10's energies, in the same gap, has (0/−1) shallow, about 0.044 eV from the valence-band top by a hydrogen-like model.", "At a charge of −1, its 2 nearest Se (at first 2.42 Å away) move about 0.05 Å inwards, and its 2 nearest Te (at first 2.55 Å away) move about 0.2 Å inwards.", "In HSE06 some of the charge is in a band at a charge of 0, so that state is left out.", "These further numbers aren't settled. A state at a charge of 0 isn't counted, since some of the charge is in a band. If it is counted, then by HSE06's own states, at 0 and −1, (0/−1) lies 0.02 eV above the valence-band top. The energy of so spread a hole depends on the cell. At its one k-point, the perfect crystal's highest filled level lies 0.20 eV below the valence-band top, and the hole gains up to 0.11 eV by exchange with itself."], "on_the_method": {"known_error": "This sort of defect wasn't checked systematically, but donors' levels deeper than 0.1 eV were 0.3 eV from measured ones on average, and anion vacancies' 0.5 eV."}}, "run_times": {"this_property": ["Our DFT code, r²SCAN single point, 2 runs (8 atoms): 12 s (4×4×4 k-mesh) and 23 s (200 k-points) on 4 vCPUs (AMD EPYC).", "Our DFT code, r²SCAN single point with band energies, 4 runs (8 atoms): from 16 s (5×5×5 k-mesh, bands at 4 k-points) to 46 s (128 k-points, bands at 110 k-points) on 4 vCPUs (AMD EPYC), summing to 99 s.", "Our DFT code, HSE06 single point with band energies (8 atoms, 75 k-points, bands at 1 k-point): 63 s on 16 vCPUs (AMD EPYC).", "Our DFT code, r²SCAN DFPT Γ-point phonons, permittivity and Born charges with their ground state (8 atoms, 200 k-points, further k-points of its own for the field's response): 97 s on 16 vCPUs (AMD EPYC).", "pydefect, finite-size charge corrections, 6 runs: 1 to 3 s each on 4 vCPUs (AMD EPYC), summing to 12 s.", "Its runs, timed or not, include those on the perfect crystal, and the semilocal search for the defect's structures."]}}